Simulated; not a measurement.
{"formula": "ZnNiAu2O6", "space_group": "C2/c", "property": "electric field gradients and quadrupole couplings", "method": {"name": "r²SCAN+U (U = 2.4 eV on Ni)", "program": "our DFT code", "known_error": "These runs use our DFT code's usual PAW data, as the ground state did."}, "notes": ["The gradients are for atoms at rest. Vzz is the tensor's principal value of largest size. A coupling is the size of eQVzz/h, for the isotope's tabulated quadrupole moment Q (Stone, IAEA, INDC(NDS)-0833, 2021). A site's number counts its element's sites in the structure's order.", "Spin–orbit coupling is left out, which can move the gradients at and beside Au. In our tests it moved some heavy elements' by next to nothing, and Bi's in Bi₂Se₃ by over half.", "The gradients are those of the magnetic state, whose order, uneven filling of the orbitals or slight distortion can give a site a gradient or an asymmetry that the structure's symmetry forbids. Where it makes a site's atoms differ, the largest is given. An NQR line leaves out the hyperfine field of that order, which would split it.", "The remaining notes are on the crystal's structure and ground state.", "r²SCAN+U can choose the wrong magnetic order, or give one to a crystal that really has none."], "caution": "Some of these results are doubtful; see the notes after them.", "structure": {"cell": {"a": 9.959, "b": 9.47, "c": 4.915, "beta": 89.96}, "sites": [["Zn", "4e", 0, 0.1064, 0.25], ["Ni", "4e", 0, 0.5954, 0.25], ["Au", "8f", 0.2484, 0.3516, 0.2349], ["O", "8f", 0.1064, 0.4446, 0.4351], ["O", "8f", 0.1131, 0.0576, 0.5565], ["O", "8f", 0.1118, 0.255, 0.9869]], "relaxed_in": "r²SCAN+U (U = 2.4 eV on Ni)", "starting_structure": "a calculated one from the Alexandria database"}, "values": {"sites": {"Zn": {"Vzz_1e21_V_per_m2": -5.92, "asymmetry": 0.17, "isotope": "67Zn", "quadrupole_coupling_size_MHz": 17.5, "highest_NQR_line_MHz": 5.21}, "Ni": {"Vzz_1e21_V_per_m2": -1.71, "asymmetry": 0.43, "isotope": "61Ni", "quadrupole_coupling_size_MHz": 6.7, "highest_NQR_line_MHz": 3.45}, "Au": {"Vzz_1e21_V_per_m2": 6.17, "asymmetry": 0.39, "Vzz_axis": "at 88° to its shortest bond (to O)", "isotope": "197Au", "quadrupole_coupling_size_MHz": 81.6, "highest_NQR_line_MHz": 41.8}, "O1": {"Vzz_1e21_V_per_m2": -11.3, "asymmetry": 0.81, "isotope": "17O", "quadrupole_coupling_size_MHz": 6.98, "highest_NQR_line_MHz": 1.9}, "O2": {"Vzz_1e21_V_per_m2": 10.6, "asymmetry": 0.36, "isotope": "17O", "quadrupole_coupling_size_MHz": 6.55, "highest_NQR_line_MHz": 1.92}, "O3": {"Vzz_1e21_V_per_m2": -7.11, "asymmetry": 0.13, "isotope": "17O", "quadrupole_coupling_size_MHz": 4.4, "highest_NQR_line_MHz": 1.32}}}, "ground_state": {"method": "r²SCAN+U", "program": "our DFT code", "energy_above_hull_meV_per_atom": 163, "magnetic_order": "ferrimagnetic"}, "notes_on_the_results": {"notes": ["By Löwdin's projections in our DFT code, Au's d orbitals hold 8.90 electrons, and dxy + dx²−y² − (dxz + dyz)/2 − dz² is −0.69, with z along the axis of Vzz. These counts move charge from anions to cations, so they compare only between sites with like neighbours, and to about 0.03 electron. A positive imbalance makes Vzz more positive, but uneven p orbitals, which aren't counted, often outweigh it.", "The gradient at Au is less sure than the known error says. Those of linear gold(I) were 11 to 38% too small, and those of square-planar gold(III) up to 1.9 mm/s off, most of all where the measured one is near zero.", "The gradient at Ni is less sure than the known error says. In our repeats of gradients over 0.3 × 10²¹ V/m² that passed our other checks, our DFT code's and VASP's sizes differed by over a quarter at 17 of 48 sites of Ni, against 4% of the sites of most other elements.", "At Zn, Ni, O1, O2 and O3, a coarser mesh of k-points may change the gradient by up to a quarter, or by 0.04 × 10²¹ V/m² where it is small.", "Where the asymmetry is near 1, Vzz's sign and axis say little.", "The remaining notes are on the crystal's structure and ground state.", "The electrons with a U may settle in several states, and this is the lowest that a search found in this cell.", "The crystal comes out as a metal with its U, which suits insulators: a U favours moments, and an order of charges or orbitals that would open a gap can be missed."]}, "run_times": {"this_property": ["Our DFT code, r²SCAN+U single point with electric field gradients (20 atoms, 784 k-points, spin-polarised): 2.8 min on 16 vCPUs (Intel Xeon).", "Our DFT code, r²SCAN+U single point with electric field gradients on a coarser k-mesh as a check (20 atoms, 384 k-points, spin-polarised): 50 s on 16 vCPUs (Intel Xeon).", "Our DFT code, r²SCAN+U single point (20 atoms, 384 k-points, spin-polarised): 89 s on 16 vCPUs (AMD EPYC).", "Together these used 81 vCPU-minutes."]}}